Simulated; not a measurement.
{"formula": "Y6SnS4", "space_group": "Cmcm", "property": "plasma frequency and Fermi velocity", "method": {"name": "r²SCAN", "program": "The DFT code and BoltzTraP2 26.3.1", "known_error": "In our tests on 28 metals, its plasma frequencies missed the measured ones by 13% in the median and were mostly too high, most of all in the magnets Fe and FeSn, at 1.7 and 2.6 times the measured."}, "notes": ["BoltzTraP2 interpolated the bands from 1404 irreducible k-points. The sums over the Fermi surface are at 300 K, without spin–orbit coupling. The plasma frequency is Drude's, unscreened. All electrons are taken to have one mean free path λ, which isn't calculated. Correlations that make electrons heavier are left out."], "values": {"plasma_frequency_eV": 2.22, "rms_fermi_velocity_1e5_m_per_s": 3.47, "resistivity_times_mean_free_path_1e-16_ohm_m2": 38.7, "lowest_plasma_frequency_eV": 1.74, "highest_plasma_frequency_eV": 2.46, "resistivity_times_mean_free_path_along_best_axis_1e-16_ohm_m2": 30.1, "resistivity_times_mean_free_path_along_worst_axis_1e-16_ohm_m2": 63.9}, "structure": {"cell": {"a": 4.033, "b": 12.927, "c": 19.87}, "sites": [["Y", "4a", 0, 0, 0], ["Y", "4c", 0, 0.1604, 0.25], ["Y", "8f", 0, 0.2691, 0.5847], ["Y", "8f", 0, 0.4601, 0.1603], ["Sn", "4c", 0, 0.8371, 0.25], ["S", "8f", 0, 0.0953, 0.1218], ["S", "8f", 0, 0.363, 0.0395]], "relaxed_in": "r²SCAN", "starting_structure": "a calculated one from the Alexandria database"}, "ground_state": {"method": "r²SCAN", "program": "dft", "energy_above_hull_meV_per_atom": 11, "magnetic_order": "none"}, "notes_on_the_results": {"notes": ["The plasma frequency is 2.46 eV along b, 2.40 along a and 1.74 along c, with a root mean square of 2.22. On their own k-mesh, these sums have 0.37 states per eV and atom at the Fermi level.", "The resistivity times λ is 30.1 × 10⁻¹⁶ Ω m² along b, 34.8 along a and 63.9 along c, with a harmonic mean of 38.7."]}, "run_times": {"this_property": ["r²SCAN single point with band energies, 10 runs (22 atoms, 80 k-points): from 15 s (bands at 44 k-points) to 97 s (bands at 702 k-points) on 16 vCPUs, summing to 9.7 min.", "BoltzTraP2, band interpolation and Boltzmann transport, 5 runs (22 atoms): from 4 s (11 bands, 44 irreducible k-points) to 11 s (12 bands, 1,404 irreducible k-points) on 4 vCPUs, summing to 29 s.", "Together these used 2.6 vCPU-hours."]}}